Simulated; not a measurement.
{"formula": "Th2Cd3Pb3", "space_group": "Pmmm", "property": "optical response and colour of a metal", "method": {"name": "r²SCAN", "program": "dft", "known_error": "In our tests on 21 metals, its reflectance near 633 nm missed the measured one by 4 percentage points in the median, but by 19 to 28 in copper, TiN and AuAl₂, and in an earlier test by 38 in VN."}, "notes": ["The spectrum is that of independent particles, without local fields or spin–orbit coupling. The free electrons' damping isn't calculated, but taken as 0.1 eV. The transitions between bands are smeared by 0.1 eV, and their lifetimes, which would smooth peaks and dips, are left out.", "A reflectance is a flat surface's at normal incidence, and the colour is that of its mirror reflection in daylight. They and ε are means over polarisations. The film is free-standing and has that mean ε, and the sunlight is AM1.5G. The sphere is far smaller than the wavelength, and a value for a range is a mean over photon energy.", "The lowest plasmon is taken as the first energy at which ε₁ rises through zero with an ε₂ under 2, or under 5 if that zero is sharp. The strongest peak of energy loss can lie far higher. Over 8 eV ε₁ often grazes zero, so the plasmon can be many eV wide, and another zero could have counted. Its energy hasn't been tested against measurement."], "values": {"unscreened_plasma_energy_of_free_electrons_eV": 5.03, "least_unscreened_plasma_energy_over_polarisations_eV": 4.87, "polarisation_of_plasmon_and_onset": "none, as they are those of the mean ε", "lowest_plasmon_eV": 12.55, "interband_onset_eV": null, "reflectance_percent": {"450 nm": 53, "550 nm": 61, "633 nm": 63, "650 nm": 64}, "permittivity_at_633_nm": {"ε1": -8.6, "ε2": 17}, "interband_ε2": {"0.5 eV": 101, "0.75 eV": 55, "1 eV": 38, "1.25 eV": 28, "1.5 eV": 21, "2 eV": 16, "3 eV": 12, "5 eV": 8.9}, "plasmonic_quality_−ε1/ε2_at_633_nm": 0.51, "colour_CIELAB": {"L*": 82, "a*": 0, "b*": 7, "C*": 7}, "sunlight_absorbed_by_an_opaque_piece_percent": 31, "daylight_through_a_10_nm_film_percent": 27, "width_of_hyperbolic_range_eV": 0.0, "absorption_of_a_small_sphere_in_water_um2_per_um3": {"400 to 700 nm": 19, "700 to 1350 nm": 4.1}, "mean_interband_ε2_from_800_to_2500_nm": 43}, "structure": {"cell": {"a": 4.763, "b": 4.926, "c": 9.274}, "sites": [["Th", "2q", 0, 0, 0.2534], ["Cd", "1e", 0, 0.5, 0], ["Cd", "2t", 0.5, 0.5, 0.2345], ["Pb", "1b", 0.5, 0, 0], ["Pb", "1d", 0.5, 0, 0.5], ["Pb", "1g", 0, 0.5, 0.5]], "relaxed_in": "r²SCAN", "starting_structure": "a calculated one from the Alexandria database"}, "ground_state": {"method": "r²SCAN", "program": "dft", "energy_above_hull_meV_per_atom": 15, "magnetic_order": "none"}, "notes_on_the_results": {"notes": ["The free electrons' plasma energy is 5.03 eV (4.9 along a, 5.3 along b and 5.0 along c). With the transitions between bands, the lowest plasmon lies at 12.55 eV, where the mean ε₁ rises through zero and ε₂, with the free electrons' part, is 0.64.", "The mean ε₂ of the transitions between bands is already over 1 at 0.3 eV, the lowest energy that is looked at, so no onset is given. A clear window, in which it stays under 1 just above the plasmon, is looked for only where the plasmon lies under 5 eV.", "At 633 nm, by axis, ε is −8.3 + 19i along a, −12 + 14i along b and −5.3 + 17i along c. Depending on the polarisation, it reflects 63% along a, 69% along b and 58% along c, a contrast of 11 points.", "The absorption of a small sphere of it in water has no strong, clear peak between 0.5 and 5 eV, but rises to 62 μm² per μm³ by 5 eV. The sphere's plasmon needs ε₁ near −3.5 and a small ε₂."]}, "run_times": {"this_property": ["r²SCAN single point with independent-particle optics (8 atoms, 294 k-points, 147-point k-mesh for the optics, 149 bands, k·p interpolation between the k-points): 2.5 min on 4 vCPUs (Intel Xeon)."]}}